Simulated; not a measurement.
{"series": "Guests making the same hops into vacancies of amorphous ZrB₂, in which only the guest changes", "guest": "Rh", "host": "amorphous ZrB₂", "what": "One Rh atom on a site of Zr, hopping into a vacancy of that site's element beside it. A real glass needn't diffuse by vacancies, which can close up, above all when it's warm.", "method": "Plane-wave PAW DFT in our DFT code, in neutral cells at the host's own lattice, with a Gaussian smearing of 0.1 eV and no vibrational terms. r²SCAN relaxed the atoms to about 0.025 eV/Å, and ran climbing-image elastic bands to 0.06, at the one k-point (¼, ¼, ¼) and without the program's default test that a top has only one unstable direction. Its energies are single points with a search for lower electronic states, on a shifted 2×2×2 mesh, with a smooth cutoff centred on 510 eV, and are extrapolated to no smearing. PBEsol and RPBE have the same structures, scaled to the host's volume in that functional, with no relaxation or search of their own, so a very low barrier can come out negative. They start from r²SCAN's state, or for a foreign guest from V to Ni afresh, with a moment on it.", "search": "The learned potential PET-MAD-S 1.6 tried 24 random vacancies, each with up to three of its nearest like atoms. 23 stayed open at both ends of a hop with a barrier, and each took its easiest such hop. r²SCAN ran 12 of them for the host's own atom, and these are among those that it confirmed. So they aren't a fair sample of all its sites, and probably favour that atom over a guest. A guest starts from that atom's band. The potential also relaxed three bowed paths for it, and r²SCAN ran the lowest that went another way, if that was about as low. Other neighbours' hops, and the vacancy's way back round the guest, weren't tried.", "definitions": "The substitution energy is that of exchanging a host atom for the guest, with both elements as reservoirs. It and the binding count from any lower state to which the host relaxed once its atom was put back (host_settled_by_eV). A vacancy's formation energy is against its own element too. The binding is positive where the guest makes the vacancy cheaper to form. The barrier is the path's top over its start. The activation over the host's own atom is the guest's barrier, less that atom's on the same hop and less the binding. An element's reference is its crystal, relaxed in each functional: face-centred cubic Rh; hexagonal close-packed Zr. A rate is (kT/h) exp(−barrier/kT), with that prefactor assumed, for a guest that is already at the start. It ignores the hop back, and so is no rate of diffusion. Neighbours lie within 0.45 Å of the sum of the two covalent radii. Charges and volumes are Bader's, and are null where the program warned of unstable basins at or beside the guest, and for Be, whose charges proved erratic. Moments are Hirshfeld's, and in a host that is otherwise no magnet a small one on the cell alone may be an artefact. atoms_near lists those within 3.6 Å of the guest, by their x, y and z from it in Å. band is at the one k-point, and gives each image's distance of the guest from its start in Å, and its energy in eV. Of the other bands, an unfinished one was usually stopped as too high, so its top is no saddle, and one to no well ends under 0.05 eV below its top. band's_warnings are the program's own codes. estimated_change_at_a_relaxed_volume_eV comes from the pressures and the bulk modulus, and isn't included in any value.", "lab_check": "This sort of host hasn't been checked. In metallic glasses, changes between guests in the main method's mean activation over the host's own atom missed those in measured activation energies of diffusion by 105% of their size.", "known_errors": "Sites differ, and one guest's barriers in one host scatter by a median 60% of their mean. A missed path leaves a barrier too high. Twice as many bowed paths from another seed moved 48 barriers by a mean of 0.000 eV (0.0% of their mean size). Going from the one k-point to the mesh moved 1309 barriers of voids and vacancies by a mean of 0.05 eV (5% of their mean size), and a 3×3×3 mesh then moved 16 voids' barriers by a mean of 0.02 eV (1% of their mean size). VASP's r²SCAN, on the same structures, differed from 23 barriers by a mean of 0.005 eV (0.5% of their mean size). The test of a top's order left 13 voids' barriers unchanged, 12 of them in metallic glasses. Three more, in trial cells of nitrides, gave no comparison, as the repeat found a lower start. No larger cell was tried.", "the_host": {"cells": "3 periodic cells with no surface, chosen from four or five for a low energy and no strong Bragg peak, though so small a cell can be partly ordered or demixed. Learned potentials quenched them from the melt (NEP89, under 1 GPa, at about 9 and 40 K/ps). The learned PET-MAD-S 1.6 annealed each briefly and kept whichever of 600 or more local disturbances, swaps of unlike atoms among them, lowered it, and r²SCAN relaxed it to about zero stress. Such a glass can still settle further, and a deposited film can be more porous, less pure or crystalline.", "atoms_in_a_cell": {"B": 80, "Zr": 40}, "in_r²SCAN_without_spin": {"density_g_cm3": 5.58, "one_cell's_rough_bulk_modulus_GPa": 190, "states_at_the_Fermi_level_per_eV_and_atom": 0.25, "mean_Bader_charges_e": {"B": -0.79, "Zr": 1.57}}}, "over_the_hops": {"on_Zr_sites": {"substitution_energy_eV": {"count": 4, "mean": {"r²SCAN": 1.34, "PBEsol": 1.41, "RPBE": 1.22}, "r²SCAN's_range": [0.49, 2.21], "r²SCAN's_standard_error": 0.39, "methods'_agreement_beyond_0.05_eV": {"on_each_member's_sign": {"agree": 4, "disagree": 0}, "on_each_pair's_order": {"agree": 6, "disagree": 0}}}, "binding_to_the_vacancy_eV": {"count": 3, "mean": {"r²SCAN": 0.04, "PBEsol": 0.09, "RPBE": 0.06}, "r²SCAN's_range": [-0.49, 0.55], "r²SCAN's_standard_error": 0.3, "methods'_agreement_beyond_0.05_eV": {"on_each_member's_sign": {"agree": 3, "disagree": 0}, "on_each_pair's_order": {"agree": 3, "disagree": 0}}}, "barrier_eV": {"count": 4, "mean": {"r²SCAN": 1.25, "PBEsol": 1.42, "RPBE": 1.22}, "r²SCAN's_range": [0.95, 1.51], "r²SCAN's_standard_error": 0.12, "methods'_agreement_beyond_0.05_eV": {"on_each_member's_sign": {"agree": 4, "disagree": 0}, "on_each_pair's_order": {"agree": 6, "disagree": 0}}}, "activation_over_the_host's_own_atom_eV": {"count": 3, "mean": {"r²SCAN": 0.14, "PBEsol": 0.24, "RPBE": 0.05}, "r²SCAN's_range": [-0.48, 1.15], "r²SCAN's_standard_error": 0.51, "methods'_agreement_beyond_0.05_eV": {"on_each_member's_sign": {"agree": 3, "disagree": 0}, "on_each_pair's_order": {"agree": 3, "disagree": 0}}}}}, "hops": [{"hop": 1, "cell": 1, "between_sites_of": "Zr", "barrier_eV": {"r²SCAN": 1.17, "PBEsol": 1.4, "RPBE": 1.16}, "end_over_start_eV": {"r²SCAN": -0.47, "PBEsol": -0.22, "RPBE": -0.33}, "substitution_energy_eV": {"r²SCAN": 1.76, "PBEsol": 1.83, "RPBE": 1.58}, "binding_to_the_vacancy_eV": {"r²SCAN": 0.55, "PBEsol": 0.6, "RPBE": 0.54}, "activation_over_the_host's_own_atom_eV": {"r²SCAN": -0.48, "PBEsol": -0.41, "RPBE": -0.49}, "barrier_of_the_host's_own_atom_eV": {"r²SCAN": 1.09, "PBEsol": 1.2, "RPBE": 1.11}, "vacancy's_formation_energy_with_no_guest_eV": {"r²SCAN": 4.15, "PBEsol": 4.43, "RPBE": 3.87}, "log10_of_the_hop's_rate_per_s": {"100 °C": {"r²SCAN": -2.9, "PBEsol": -6.0, "RPBE": -2.7, "spread": 3.3}, "400 °C": {"r²SCAN": 4.4, "PBEsol": 2.7, "RPBE": 4.5, "spread": 1.8}}, "in_r²SCAN": {"with_no_vacancy": {"distance_from_the_site_Å": 0.6, "neighbours": {"B": {"count": 6, "shortest_Å": 2.2, "mean_Å": 2.41}, "Zr": {"count": 5, "shortest_Å": 2.75, "mean_Å": 2.98}}, "charge_e": -0.41, "volume_Å³": 18.1, "moment_μB": 0.0}, "at_the_start": {"neighbours": {"B": {"count": 7, "shortest_Å": 2.17, "mean_Å": 2.42}, "Zr": {"count": 5, "shortest_Å": 2.89, "mean_Å": 3.12}}, "charge_e": -0.28, "volume_Å³": 18.4, "moment_μB": 0.0}, "at_the_top": {"neighbours": {"B": {"count": 5, "shortest_Å": 1.99, "mean_Å": 2.3}, "Zr": {"count": 4, "shortest_Å": 2.75, "mean_Å": 3.11}}, "charge_e": -0.31, "volume_Å³": 19.4, "moment_μB": 0.0, "atoms_near": "B -0.26 -1.16 -1.59; B -1.05 1.70 0.78; B -1.26 -1.85 -0.36; B -1.84 1.42 -0.62; B 0.40 -2.58 -0.70; B -0.45 2.63 -0.52; B 2.61 0.03 -0.84; Zr -2.52 -0.31 1.05; Zr 1.11 2.28 1.40; B -1.39 1.60 2.39; B -0.38 -0.55 -3.17; Zr -2.57 -0.41 -2.08; B 1.94 0.40 2.78; Zr 1.92 -1.57 -2.41; B 3.17 -1.49 -0.10; B 2.11 -2.85 -0.25"}, "moving_most_across_the_top": "the guest", "at_the_end": {"neighbours": {"B": {"count": 7, "shortest_Å": 2.1, "mean_Å": 2.25}, "Zr": {"count": 6, "shortest_Å": 2.9, "mean_Å": 3.2}}, "charge_e": -0.36, "volume_Å³": 16.6, "moment_μB": 0.0}, "jump_Å": 2.67, "neighbours_left_behind": 7, "other_atoms_that_moved_over_1_Å": [], "band": [[0.0, 0.0], [0.5, 0.42], [1.2], [1.6, 0.78], [2.0, 0.39], [2.5, -0.34], [2.7, -0.49]], "moved_with_spin": false, "rise_in_the_cell's_pressure_from_start_to_top_GPa": 0.87, "estimated_change_at_a_relaxed_volume_eV": {"barrier": 0.04}}}, {"hop": 2, "cell": 1, "between_sites_of": "Zr", "no_binding": "The guest's places with and without the vacancy are 1.2 Å apart, so the difference between two sites might count as binding.", "doubts": ["At the start, the guest lies over 1 Å from its place in the hop of the host's own atom."], "barrier_eV": {"r²SCAN": 0.95, "PBEsol": 1.05, "RPBE": 0.95}, "end_over_start_eV": {"r²SCAN": 0.44, "PBEsol": 0.49, "RPBE": 0.46}, "substitution_energy_eV": {"r²SCAN": 2.21, "PBEsol": 2.5, "RPBE": 2.07}, "barrier_of_the_host's_own_atom_eV": {"r²SCAN": 1.7, "PBEsol": 1.94, "RPBE": 1.72}, "vacancy's_formation_energy_with_no_guest_eV": {"r²SCAN": 3.8, "PBEsol": 4.2, "RPBE": 3.57}, "log10_of_the_hop's_rate_per_s": {"100 °C": {"r²SCAN": 0.1, "PBEsol": -1.3, "RPBE": 0.1, "spread": 1.4}, "400 °C": {"r²SCAN": 6.0, "PBEsol": 5.3, "RPBE": 6.0, "spread": 0.7}}, "in_r²SCAN": {"with_no_vacancy": {"distance_from_the_site_Å": 0.5, "neighbours": {"B": {"count": 7, "shortest_Å": 2.23, "mean_Å": 2.39}, "Zr": {"count": 7, "shortest_Å": 2.74, "mean_Å": 3.26}}, "charge_e": -0.32, "volume_Å³": 17.8, "moment_μB": 0.0}, "at_the_start": {"neighbours": {"B": {"count": 5, "shortest_Å": 2.1, "mean_Å": 2.2}, "Zr": {"count": 5, "shortest_Å": 3.04, "mean_Å": 3.22}}, "charge_e": -0.44, "volume_Å³": 19.3, "moment_μB": 0.0}, "at_the_top": {"neighbours": {"B": {"count": 6, "shortest_Å": 2.11, "mean_Å": 2.25}, "Zr": {"count": 3, "shortest_Å": 3.08, "mean_Å": 3.21}}, "charge_e": -0.18, "volume_Å³": 19.5, "moment_μB": 0.0, "atoms_near": "B -1.17 -1.50 0.89; B -0.25 2.11 0.29; B 0.46 -1.68 -1.37; B 1.38 1.81 0.00; B -0.88 1.44 1.59; B -1.66 -0.15 1.76; B 0.86 2.01 1.73; B -1.45 -2.38 -0.57; B 2.22 -1.72 -0.81; Zr 1.79 0.04 -2.50; Zr -0.16 2.37 -2.00; B 2.84 -1.73 0.90; Zr 0.76 -3.34 0.37; B 2.47 2.18 -1.18; B 0.10 -1.87 -2.99"}, "moving_most_across_the_top": "the guest", "at_the_end": {"neighbours": {"B": {"count": 6, "shortest_Å": 2.16, "mean_Å": 2.28}, "Zr": {"count": 4, "shortest_Å": 2.94, "mean_Å": 3.21}}, "charge_e": -0.35, "volume_Å³": 18.1, "moment_μB": 0.0}, "jump_Å": 2.29, "neighbours_left_behind": 6, "other_atoms_that_moved_over_1_Å": [], "band": [[0.0, 0.0], [0.2, 0.16], [0.7, 0.66], [1.3, 0.87], [1.7, 0.76], [2.1, 0.56], [2.2, 0.53], [2.3, 0.43]], "moved_with_spin": false, "rise_in_the_cell's_pressure_from_start_to_top_GPa": 0.39, "estimated_change_at_a_relaxed_volume_eV": {"barrier": 0.01}}}, {"hop": 3, "cell": 2, "between_sites_of": "Zr", "barrier_eV": {"r²SCAN": 1.35, "PBEsol": 1.56, "RPBE": 1.32}, "end_over_start_eV": {"r²SCAN": 0.81, "PBEsol": 1.0, "RPBE": 0.83}, "substitution_energy_eV": {"r²SCAN": 0.9, "PBEsol": 0.86, "RPBE": 0.81}, "binding_to_the_vacancy_eV": {"r²SCAN": 0.06, "PBEsol": 0.09, "RPBE": 0.07}, "activation_over_the_host's_own_atom_eV": {"r²SCAN": -0.25, "PBEsol": -0.23, "RPBE": -0.33}, "barrier_of_the_host's_own_atom_eV": {"r²SCAN": 1.54, "PBEsol": 1.71, "RPBE": 1.58}, "vacancy's_formation_energy_with_no_guest_eV": {"r²SCAN": 5.12, "PBEsol": 5.4, "RPBE": 4.78}, "log10_of_the_hop's_rate_per_s": {"100 °C": {"r²SCAN": -5.3, "PBEsol": -8.2, "RPBE": -4.9, "spread": 3.3}, "400 °C": {"r²SCAN": 3.0, "PBEsol": 1.4, "RPBE": 3.3, "spread": 1.9}}, "in_r²SCAN": {"with_no_vacancy": {"distance_from_the_site_Å": 0.5, "neighbours": {"B": {"count": 7, "shortest_Å": 2.2, "mean_Å": 2.35}, "Zr": {"count": 5, "shortest_Å": 2.91, "mean_Å": 3.0}}, "charge_e": -0.39, "volume_Å³": 16.5, "moment_μB": 0.0}, "at_the_start": {"neighbours": {"B": {"count": 7, "shortest_Å": 2.21, "mean_Å": 2.33}, "Zr": {"count": 5, "shortest_Å": 2.93, "mean_Å": 3.13}}, "charge_e": -0.29, "volume_Å³": 17.0, "moment_μB": 0.0, "atoms_near": "B 0.02 -2.20 -0.27; B 1.88 -0.25 -1.20; B -0.90 -1.71 1.16; B 1.07 1.20 -1.68; B -2.17 -0.58 0.60; B 1.18 0.35 2.04; B 0.34 1.81 1.82; Zr -0.04 -1.28 -2.64; B -1.17 2.36 1.30; Zr -1.17 0.13 2.74; Zr -2.51 1.14 -1.19; B -0.05 2.52 -1.75; B -0.80 2.97 -0.28; Zr 2.74 1.38 0.51"}, "at_the_top": {"neighbours": {"B": {"count": 4, "shortest_Å": 2.04, "mean_Å": 2.11}, "Zr": {"count": 3, "shortest_Å": 2.92, "mean_Å": 3.02}}, "charge_e": -0.23, "volume_Å³": 19.1, "moment_μB": 0.0, "atoms_near": "B -0.91 -1.66 -0.76; B 1.18 0.44 -1.64; B 0.50 1.11 1.73; B -1.78 -1.10 0.71; B 0.31 1.84 -2.12; Zr 2.06 2.06 0.14; B -0.40 2.52 1.47; Zr -1.92 0.78 2.20; B -3.04 -0.02 0.22; Zr -0.77 -0.58 -2.96; B 2.88 0.05 -1.20; B 2.15 0.65 2.24; B 0.44 -2.94 -1.16; B -1.51 -1.68 2.38"}, "moving_most_across_the_top": "the guest", "at_the_end": {"neighbours": {"B": {"count": 5, "shortest_Å": 2.03, "mean_Å": 2.22}, "Zr": {"count": 4, "shortest_Å": 3.01, "mean_Å": 3.23}}, "charge_e": -0.18, "volume_Å³": 17.9, "moment_μB": 0.0}, "jump_Å": 2.47, "neighbours_left_behind": 8, "other_atoms_that_moved_over_1_Å": [], "band": [[0.0, 0.0], [0.2, 0.12], [0.7, 0.82], [1.1, 1.37], [1.6, 0.78], [2.0, 0.77], [2.5, 0.74]], "band's_warnings": ["neb_end_point"], "moved_with_spin": false, "rise_in_the_cell's_pressure_from_start_to_top_GPa": 0.79, "estimated_change_at_a_relaxed_volume_eV": {"barrier": 0.05}}}, {"hop": 4, "cell": 3, "between_sites_of": "Zr", "doubts": ["Some of these results are doubtful; see the notes after them."], "barrier_eV": {"r²SCAN": 1.51, "PBEsol": 1.69, "RPBE": 1.47}, "end_over_start_eV": {"r²SCAN": 0.16, "PBEsol": 0.38, "RPBE": 0.16}, "substitution_energy_eV": {"r²SCAN": 0.49, "PBEsol": 0.45, "RPBE": 0.41}, "binding_to_the_vacancy_eV": {"r²SCAN": -0.49, "PBEsol": -0.41, "RPBE": -0.44}, "activation_over_the_host's_own_atom_eV": {"r²SCAN": 1.15, "PBEsol": 1.35, "RPBE": 0.99}, "barrier_of_the_host's_own_atom_eV": {"r²SCAN": 0.85, "PBEsol": 0.74, "RPBE": 0.92}, "vacancy's_formation_energy_with_no_guest_eV": {"r²SCAN": 3.72, "PBEsol": 4.1, "RPBE": 3.45}, "log10_of_the_hop's_rate_per_s": {"100 °C": {"r²SCAN": -7.5, "PBEsol": -9.9, "RPBE": -6.9, "spread": 3.0}, "400 °C": {"r²SCAN": 1.8, "PBEsol": 0.5, "RPBE": 2.2, "spread": 1.7}}, "in_r²SCAN": {"with_no_vacancy": {"distance_from_the_site_Å": 0.3, "neighbours": {"B": {"count": 8, "shortest_Å": 2.11, "mean_Å": 2.36}, "Zr": {"count": 7, "shortest_Å": 2.82, "mean_Å": 3.22}}, "charge_e": -0.38, "volume_Å³": 17.0, "moment_μB": 0.0}, "at_the_start": {"neighbours": {"B": {"count": 8, "shortest_Å": 2.13, "mean_Å": 2.32}, "Zr": {"count": 6, "shortest_Å": 2.84, "mean_Å": 3.23}}, "charge_e": -0.18, "volume_Å³": 17.3, "moment_μB": 0.0, "atoms_near": "B 0.10 0.39 2.10; B 0.28 -0.27 -2.22; B -1.45 0.98 1.50; B 0.91 -1.33 1.72; B -1.35 0.31 -1.91; B 0.06 -2.28 0.62; B 1.62 0.68 -1.59; B -2.41 -0.17 0.46; Zr 2.00 -1.76 -1.00; B 2.77 0.80 -0.39; Zr -1.16 -2.25 -1.49; Zr -1.43 -1.49 2.65; Zr 0.00 2.33 -2.46; Zr -2.49 2.25 -0.45; Zr 2.73 0.37 2.10"}, "at_the_top": {"neighbours": {"B": {"count": 5, "shortest_Å": 2.16, "mean_Å": 2.36}, "Zr": {"count": 4, "shortest_Å": 3.03, "mean_Å": 3.21}}, "charge_e": -0.12, "volume_Å³": 20.7, "moment_μB": 0.0, "atoms_near": "B -0.35 -1.42 1.60; B -1.86 -0.72 0.99; B 1.01 -0.91 -1.92; B 2.13 -0.82 -0.66; B -2.04 0.99 1.42; Zr -0.57 0.70 -2.89; B -1.73 2.47 0.37; Zr 2.23 -1.33 1.75; Zr -2.98 0.59 -0.87; B -0.30 -1.90 -2.54; B 3.22 0.24 0.18; B -1.96 -1.34 -2.41; B -1.68 2.52 -1.53; B 0.40 -3.08 1.39; B 0.19 -1.28 3.17; Zr 2.40 1.09 -2.34; B 0.87 2.79 -2.07"}, "moving_most_across_the_top": "the guest", "at_the_end": {"neighbours": {"B": {"count": 6, "shortest_Å": 2.14, "mean_Å": 2.21}, "Zr": {"count": 5, "shortest_Å": 2.83, "mean_Å": 3.11}}, "charge_e": -0.38, "volume_Å³": 19.0, "moment_μB": 0.0}, "jump_Å": 4.56, "neighbours_left_behind": 14, "other_atoms_that_moved_over_1_Å": [], "band": [[0.0, 0.0], [0.5, 0.06], [1.8, 1.61], [2.5, 1.2], [3.2, 1.37], [4.2, 0.71], [4.6, 0.26], [4.6, 0.25]], "band's_warnings": ["neb_end_point"], "moved_with_spin": false, "rise_in_the_cell's_pressure_from_start_to_top_GPa": -0.29, "estimated_change_at_a_relaxed_volume_eV": {"barrier": -0.01}}, "notes_on_the_results": {"doubts": ["At the end, the guest lies over 1 Å from its place in the hop of the host's own atom."]}}], "run_times": ["r²SCAN relaxations and elastic bands in our DFT code, for a hop into a vacancy, 8 runs (119 atoms): 21 to 39 s each on one H200.", "searches for lower electronic states, and single points in r²SCAN, PBEsol and RPBE, in our DFT code, 9 runs (119 to 120 atoms): 20 to 60 s each on one H200.", "a search for paths on the learned potential PET-MAD-S 1.6, 4 runs (119 atoms): 815 to 1,019 s each on 4 vCPUs (AMD EPYC).", "r²SCAN relaxations in our DFT code, of a guest on the host's site, 4 runs (120 atoms): 150 to 197 s each on 8 vCPUs (AMD EPYC).", "searches for lower electronic states, and single points in r²SCAN, PBEsol and RPBE, in our DFT code, 4 runs (120 atoms): 434 to 553 s each on 16 vCPUs (AMD EPYC).", "r²SCAN relaxation of an element's crystal in our DFT code, 2 runs (1 to 2 atoms): 9 to 12 s each on 8 vCPUs (AMD EPYC).", "PBEsol relaxation of an element's crystal in our DFT code, 2 runs (1 to 2 atoms): 7 to 8 s each on 8 vCPUs (AMD EPYC).", "RPBE relaxation of an element's crystal in our DFT code, 2 runs (1 to 2 atoms): 9 s each on 8 vCPUs (AMD EPYC).", "searches for lower electronic states, and single points in r²SCAN, PBEsol and RPBE, in our DFT code, 2 runs (120 atoms): 23 to 24 s each on one H100."]}